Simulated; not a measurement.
{"formula": "Ca4Al6O13", "space_group": "I-43m", "property": "lattice thermal conductivity", "of": {"temperature_K": 600}, "method": {"name": "the phonons' Boltzmann equation with three-phonon, four-phonon and isotope scattering, and wave-like tunnelling between branches, on forces from r²SCAN", "program": "The DFT code, phono3py 4.13 and FourPhonon 1.3, with our own scripts for the force constants and the isotopes' scattering", "known_error": "In our test of r²SCAN near 300 K on 44 crystals that are bonded in three dimensions, it lay typically 13% above single crystals' measured values and 50% above polycrystals', and one in ten was off by a factor of 2. Our tests used an earlier version of our scripts."}, "notes": ["The crystal is taken as perfectly ordered, and any mixing of its elements on one kind of site, as in a solid solution, would usually lower the conductivity, and greatly if their masses differ widely.", "The conductivity is a mean over directions, for the perfect lattice as it is at 0 K, whether or not that survives to this temperature.", "The force constants were fitted to the forces in 48 randomly displaced supercells, with Born charges found by perturbation theory with r²SCAN.", "The strongest bonds set the cubic forces' share, which says little of a loosely held atom.", "The carriers' medians are weighted by the heat that each mode carries, and that of the free path needn't be the product of the other two. These medians follow whichever modes still carry the heat, so more scattering can raise them.", "Branches are counted from the lowest at each wavevector.", "The phonons' mesh has 343 wavevectors, and a listed mode's share of the heat is that of all its equivalent wavevectors together. The modes nearest Γ also stand for the longer waves that the mesh misses, so their shares, and those of the lowest frequencies, depend on the mesh.", "Tunnelling between branches is in the conductivity, and is left out of the shares of the heat and of the medians. Tunnelling isn't calculated again for any figure in grains, with one isotope or without four-phonon scattering.", "The grains' walls are taken to scatter every phonon.", "Wavevectors q are in the reciprocal axes of the conventional cell.", "The remaining notes are on the crystal's structure and ground state.", "The gap in r²SCAN is typically 20 to 30% too narrow, by our tests."], "caution": "The crystal's structure or ground state is in some doubt; see the notes after the results.", "structure": {"cell": {"a": 8.795}, "sites": [["Ca", "8c", 0.1538, 0.1538, 0.1538], ["Al", "12d", 0.25, 0.5, 0], ["O", "2a", 0, 0, 0], ["O", "24g", 0.1397, 0.1397, 0.4101]], "relaxed_in": "r²SCAN", "starting_structure": "a calculated one from the Materials Project"}, "values": {"conductivity_W_per_m_K": 3.4, "isotopically_pure_conductivity_W_per_m_K": 3.5, "conductivity_in_100_nm_grains_W_per_m_K": 2.6, "lattice_thermal_diffusivity_mm2_per_s": 1.4, "isochoric_heat_capacity_MJ_per_m3_K": 2.51, "heat_carriers": {"median_free_path_nm": null, "median_speed_km_per_s": 3.3, "median_lifetime_ps": null, "percent_of_heat_capacity_that_carries_half_the_heat": null}, "frequency_below_which_heat_is_carried_cm-1": {"50%": 55, "90%": 297}, "percent_of_heat_by_frequency_cm-1": {"0 to 50": 41, "50 to 100": 32, "100 to 150": 5, "150 to 200": 7, "200 to 250": 3, "250 to 300": 2, "300 to 350": 2, "350 to 400": 2, "400 to 450": 1, "450 to 500": 2, "over 500": 4}, "percent_of_heat_by_branch": {"1": 30, "2": 26, "3": 11, "4": 2, "5": 1, "6": 5, "7 to 69": 25}, "modes_that_carry_the_most_heat": [{"branch": 1, "at": "q = (1/7, 1/7, 0)", "equivalent_wavevectors": 12, "frequency_cm-1": 26, "speed_km_per_s": 3.4, "lifetime_ps": null, "percent_of_heat": null}, {"branch": 2, "at": "q = (1/7, 1/7, 0)", "equivalent_wavevectors": 12, "frequency_cm-1": 30, "speed_km_per_s": 3.9, "lifetime_ps": null, "percent_of_heat": null}, {"branch": 3, "at": "q = (1/7, 1/7, 0)", "equivalent_wavevectors": 12, "frequency_cm-1": 57, "speed_km_per_s": 7.1, "lifetime_ps": null, "percent_of_heat": null}, {"branch": 1, "at": "q = (2/7, 1/7, 1/7)", "equivalent_wavevectors": 24, "frequency_cm-1": 47, "speed_km_per_s": 3.4, "lifetime_ps": null, "percent_of_heat": null}, {"branch": 2, "at": "q = (2/7, 1/7, 1/7)", "equivalent_wavevectors": 24, "frequency_cm-1": 47, "speed_km_per_s": 3.3, "lifetime_ps": null, "percent_of_heat": null}, {"branch": 6, "at": "q = (2/7, 1/7, 1/7)", "equivalent_wavevectors": 24, "frequency_cm-1": 97, "speed_km_per_s": 6.1, "lifetime_ps": null, "percent_of_heat": null}, {"branch": 1, "at": "q = (2/7, 2/7, 0)", "equivalent_wavevectors": 12, "frequency_cm-1": 51, "speed_km_per_s": 3.1, "lifetime_ps": null, "percent_of_heat": null}, {"branch": 2, "at": "q = (3/7, 2/7, 1/7)", "equivalent_wavevectors": 48, "frequency_cm-1": 70, "speed_km_per_s": 2.7, "lifetime_ps": null, "percent_of_heat": null}], "heat_capacity_weighted_anharmonic_linewidth_percent_of_frequency": 3.2, "cubic_forces_at_classical_thermal_displacements_percent_of_harmonic": 20, "four_phonon_percent_of_heat_carrying_phonons_scattering": 15, "tunnelling_percent_of_conductivity": 20}, "ground_state": {"method": "r²SCAN", "program": "dft", "energy_above_hull_meV_per_atom": 38, "magnetic_order": "none"}, "notes_on_the_results": {"notes": ["The isotopes' scattering is by Tamura's formula, with each atom's density of modes from our own sum over 14,492 wavevectors, in place of phono3py's widths. The Boltzmann equation's time includes two further solutions that were made as checks.", "The conductivity may not be converged, since in the relaxation-time approximation it changes by 11% between a coarser mesh of phonons and this one.", "In a piezoelectric crystal single modes' lifetimes are sensitive to the dynamical quadrupoles, which are left out. So the listed modes have no lifetimes or shares of the heat, and only the speed is given for the carriers.", "The conductivity would be 17% higher without four-phonon scattering, and unchanged in the relaxation-time approximation.", "Our own correction for the longest sound waves, which phono3py's mesh samples poorly, gives 15% of the conductivity.", "A separate calculation of its harmonic spectrum, by frozen waves, found no imaginary mode at its own wavevectors.", "The remaining notes are on the crystal's structure and ground state.", "Learned potentials relaxed some other structures of this formula and put them higher, and DFT didn't calculate them, so one may still be lower."]}, "run_times": {"this_property": ["Drawing of randomly displaced supercells: 1 s on 4 vCPUs (AMD EPYC).", "r²SCAN single point, 46 runs: from 4 s (69 atoms, 4 k-points) to 29 s (115 atoms, 2×2×2 k-mesh) on 16 vCPUs, summing to 7.3 min.", "r²SCAN single point, 6 runs: from 12 s (69 atoms, 2 k-points) to 18 s (115 atoms, 1 k-point) on 4 vCPUs (AMD EPYC), summing to 91 s.", "r²SCAN DFPT permittivity and Born charges with their ground state (23 atoms, 3×3×3 k-mesh, 3×3×3 k-mesh for the density and further k-points of its own for the field's response): 14 s on 16 vCPUs (AMD EPYC).", "phono3py and FourPhonon, phonon Boltzmann transport with three-phonon scattering and randomly sampled four-phonon processes, after a fit of force constants to given forces (23 atoms, 343 three-phonon q-points): 2.7 min on 16 vCPUs (AMD EPYC).", "Together these used 2.8 vCPU-hours."]}}